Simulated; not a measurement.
{"formula": "TlScIn2Br6", "space_group": "R-3", "property": "refractive index and optical absorption", "method": {"name": "r²SCAN+rVV10 by independent particles, moved to HSE06's gap, without excitons, local fields, phonons or spin–orbit coupling", "program": "dft", "known_error": "In our tests on 54 crystals with direct gaps over 1.2 eV, it missed the refractive index measured below the gap by 3% on average, while Abbe numbers were about a quarter too high, and absorption near the edge was often only half the measured."}, "notes": ["If p, d or f levels of Tl form a band edge, spin–orbit coupling mixes them, which can brighten a weak or forbidden transition, though not one that parity forbids.", "The onsets share the error of HSE06's gap. In our tests on 150 semiconductors to which it gave 1 to 4 eV, HSE06 missed the measured gap by 0.3 eV on average, and was up to about 1 eV too narrow in ionic ones.", "In our tests on five halides of Tl or Pb, HSE06's gap with the coupling was 0.4 to 1.0 eV narrower than the measured one.", "Coordinates of k are in the reciprocal axes of the conventional cell.", "The remaining notes are on the crystal's structure and ground state.", "The gap of a halide in r²SCAN+rVV10 is typically 25 to 35% too narrow, by our tests."], "caution": "Some of these results are doubtful; see the notes after them.", "values": {"refractive_index_at_long_wavelengths": 2.14, "electronic_permittivity": 4.58, "refractive_index_at_589_nm": 2.26, "refractive_index_at_589_nm_by_polarisation": {"across c": 2.27, "along c": 2.25}, "birefringence_at_long_wavelengths": 0.02, "birefringence_at_589_nm": 0.019, "abbe_number": 12, "onset_of_direct_absorption_at_1_per_μm_eV": 3.31, "onset_above_band_gap_eV": 0.07, "onset_of_direct_absorption_at_10_per_μm_eV": 3.53, "direct_absorption_at_589_nm_per_μm": 0, "efficiency_of_an_ideal_solar_cell_0.5_μm_thick_by_direct_absorption_percent": 2.2}, "structure": {"cell": {"a": 8.406, "c": 16.696}, "sites": [["Tl", "3a", 0, 0, 0], ["Sc", "3b", 0, 0, 0.5], ["In", "6c", 0, 0, 0.2636], ["Br", "18f", 0.0349, 0.2706, 0.5923]], "relaxed_in": "r²SCAN+rVV10", "starting_structure": "a calculated one from the Alexandria database"}, "ground_state": {"method": "r²SCAN+rVV10", "program": "dft", "energy_above_hull_meV_per_atom": 39, "magnetic_order": "none"}, "notes_on_the_results": {"notes": ["Every transition is moved up by 0.49 eV, which makes the least direct gap 3.24 eV, as in HSE06. That is also its band gap.", "The transition across r²SCAN+rVV10's least direct gap, at the zone-boundary point k = (0, 0, 1.5), is weak: its Kane energy 2|p|²/m is 0.47 eV, as a mean over polarisations (0.00 across c and 1.4 along c). That is summed over the 2 transitions within about 0.03 eV of the lowest. The first transition at that point whose mean Kane energy is 1 eV or more lies 0.30 eV higher.", "The polarisations' onsets lie close together: their spread, from where one reaches 1 per μm to where all do, is 0.03 eV.", "Up to 10 eV, the mean ε₂, smoothed by 0.1 eV, has a peak of 7.9 at 6.0 eV.", "Spin–orbit coupling, which is left out, narrows the least direct gap by 0.10 eV, and may move the onsets by as much.", "The remaining notes are on the crystal's structure and ground state.", "The crystal's relaxation moved far from the starting structure.", "The crystal's relaxation began in space group R3 with 10 atoms in the primitive cell, and ended within 0.03 Å of the higher symmetry of space group R-3."]}, "run_times": {"this_property": ["HSE06 single point with band energies (10 atoms, 3×3×3 k-mesh, bands at 4 k-points): 28 s on 16 vCPUs (Intel Xeon).", "r²SCAN+rVV10 single point with independent-particle optics (10 atoms, 4×4×4 k-mesh, 110 bands, k·p interpolation between the k-points): 60 s on 4 vCPUs (Intel Xeon).", "r²SCAN+rVV10 single point with independent-particle optics (10 atoms, 4×4×4 k-mesh, 1 k-point for the optics, 29 empty bands): 29 s on 4 vCPUs (AMD EPYC).", "Together these used 13 vCPU-minutes."]}}